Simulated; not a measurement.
{"formula": "Sr4SbAsO", "space_group": "I4mm", "property": "band gap", "method": {"name": "HSE06, without phonons or spin–orbit coupling, but for the values that name the coupling", "program": "dft", "known_error": "In our tests on 150 semiconductors to which it gave 1 to 4 eV, HSE06 missed the measured gap by 0.3 eV on average, and was up to about 1 eV too narrow in ionic ones."}, "notes": ["The change that spin–orbit coupling makes to the gap is from HSE06 made self-consistent with it.", "In our tests on 16 gaps under 4 eV, HSE06 with the coupling was 0.2 eV narrower than measured on average, and it can be 1 eV narrower in an ionic crystal.", "Coordinates of k are in the reciprocal axes of the conventional cell."], "structure": {"cell": {"a": 4.871, "c": 17.063}, "sites": [["Sr", "2a", 0, 0, 0], ["Sr", "2a", 0, 0, 0.3498], ["Sr", "4b", 0, 0.5, 0.1608], ["Sb", "2a", 0, 0, 0.8039], ["As", "2a", 0, 0, 0.5317], ["O", "2a", 0, 0, 0.1465]], "relaxed_in": "r²SCAN+rVV10", "starting_structure": "a calculated one, made by putting other elements into a structure from the Materials Project or the Crystallography Open Database and relaxing it with the learned potential PET-OMat"}, "values": {"band_gap_eV": 1.74, "gap_type": "indirect", "valence_top_at": "Γ", "conduction_bottom_at": "zone-boundary point k = (0, 0, 1)", "least_direct_gap_eV": 1.8, "least_direct_gap_at": "zone-boundary point k = (0, 0, 1)", "band_gap_with_spin_orbit_eV": 1.59, "least_direct_gap_with_spin_orbit_eV": 1.64}, "ground_state": {"method": "r²SCAN+rVV10", "program": "dft", "energy_above_hull_meV_per_atom": 0, "band_gap_eV": 1.47, "band_gap_with_spin_orbit_eV": 1.34, "magnetic_order": "none"}, "run_times": {"this_property": ["HSE06 single point (7 atoms, 72 k-points): 19 s on 16 vCPUs (Intel Xeon).", "HSE06 single point with band energies (7 atoms, 25 k-points, bands at 1 k-point): 13 s on 16 vCPUs (AMD EPYC).", "HSE06+SOC single point with band energies (7 atoms, 25 k-points, bands at 1 k-point): 51 s on 16 vCPUs (AMD EPYC).", "Together these used 22 vCPU-minutes."]}}